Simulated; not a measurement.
{"formula": "TiO2", "space_group": "C2/m", "property": "point defect", "of": {"defect": "F on O's site", "site": ["O", "4i", 0.133, 0, 0.5036]}, "method": {"name": "DD-RSH-CAM supercell at one k-point, with the atoms held where r²SCAN left them after a search in PBEsol, and corrected for its size", "program": "Our DFT code for the hybrid's energies, with VASP 6.6.1 for the search and the defect's orbitals, our DFT code for the band gap and the permittivities, and pydefect 0.10.1 for the correction", "known_error": "Seventeen donors' levels were 0.19 eV from measured ones on average, but the six deeper than 0.1 eV were 0.4 off and the worst 1.7. Those checks against measurement, and any on this hybrid's levels in the notes, took its energies from VASP, and weren't repeated with our DFT code's, which are used here."}, "notes": ["Only the nearest neighbours are listed, so longer bonds may be left out.", "The remaining notes are on the crystal's structure and ground state.", "In a wide-gap oxide of Ti, V, Nb, Ta, Mo or W, the gap in r²SCAN is typically 0 to 15% below the measured edge of absorption, by our tests."], "caution": "Some of these results are doubtful; see the notes after them.", "values": {"host_band_gap_eV": 5.48, "stable_charges": [1, 0], "further_charges_may_be_stable": true, "transition_levels": [{"charges": "+1/0", "above_valence_band_eV": 4.14, "below_conduction_band_eV": 1.34}]}, "structure": {"cell": {"a": 12.187, "b": 3.733, "c": 6.561, "beta": 107.01}, "sites": [["Ti", "4i", 0.1007, 0, 0.2097], ["Ti", "4i", 0.1944, 0, 0.7827], ["O", "4i", 0.0583, 0, 0.8705], ["O", "4i", 0.133, 0, 0.5036], ["O", "4i", 0.264, 0, 0.1531], ["O", "4i", 0.3615, 0, 0.7942]], "relaxed_in": "r²SCAN", "starting_structure": "a calculated one from the Materials Project"}, "ground_state": {"method": "r²SCAN", "program": "our DFT code", "energy_above_hull_meV_per_atom": 0, "magnetic_order": "none"}, "notes_on_the_results": {"notes": ["Charges from +1 to −1 were calculated, in a supercell of 96 atoms whose images lie 9.9 Å apart. There, at one mean-value k-point, away from Γ, VASP relaxed ten defect structures with PBEsol, and then, with r²SCAN, the best at each charge that the defect held. A relaxation stops, often at its first step in the second functional, once it is predicted to gain under 4 meV more in the first or 8 meV in the second, and that gain is counted. One that runs out of steps may have up to 50 meV left. The size correction (after Kumagai and Oba) uses a static permittivity of 26 to 32 by axis. Of three sites it is on the one that is lowest at a charge of +1, by 0.03 and 0.39 eV in PBEsol. Its other charges were started only there, and on another site its levels may differ. Of the four sites that O has, only three were calculated.", "VASP then ran DD-RSH-CAM on two of the defect's structures and on the perfect cell, with the atoms held. Those are the states that were stable in r²SCAN or might become so, and the hybrid hasn't tested any other charge. The valence-band top is the perfect cell's highest level, moved by r²SCAN's step from its k-point to the true top, and the gap of 5.5 eV is DD-RSH-CAM's by our DFT code. DD-RSH-CAM's share of exact exchange falls from 100% at short range to 18% at long range, which is the inverse of the crystal's electronic permittivity, and is half way between at 0.3 Å. Where a band edge is made of d levels whose shell isn't full, DD-RSH-CAM's gap can be far too wide: by 1 to 3 eV in the monoxides from MnO to NiO (Liu et al., 2020, J. Phys.: Condens. Matter 32, 015502). In our tests it is 0.7 eV too wide in TiO₂, whose shell is empty, and in LiCoO₂, whose cobalt has no moment, it is 6.5 eV where HSE06 gives 4.2. Our DFT code then ran each of VASP's DD-RSH-CAM supercells again, with its own PAW files, starting from VASP's spins, and sought no other spin. The hybrid's energies and forces, the potentials for its size corrections and the perfect cell's levels are all our DFT code's. VASP's runs give only the shapes and heights of the defect's orbitals, which decide whether a state counts, and the atoms' shares of the spin.", "As the Fermi level rises through the gap, the defect's charge goes from +1 to 0. (+1/0) lies 4.14 eV above the valence-band top and 1.34 eV below the conduction-band bottom. No negative state was found to be stable in the gap (but no starting structure put a second electron into the first one's distortion).", "Counting from the valence-band top, the study from r²SCAN's energies, in HSE06's gap of 4.4 eV, has (+1/0) at 3.85 eV. That puts (+1/0) 0.53 eV below HSE06's conduction-band bottom. That study's energy at a charge of 0 isn't plain r²SCAN's, whose self-interaction tends to spread a carrier. The trapped electron's energy is taken from its orbital, as calculated in the same structure without that carrier. That study's figures are by VASP.", "At a charge of +1, it has 2 Ti at 1.93 to 2.04 Å, where O had 2 Ti at 1.76 to 1.85 Å. At a charge of 0, with one unpaired electron and 95% of the atoms' spin on one Ti, it has 2 Ti at 1.95 to 1.98 Å, where O had 2 Ti at 1.76 to 1.85 Å.", "At a charge of 0, DD-RSH-CAM leaves a force of 0.8 eV/Å, net of any in the perfect cell, on an atom, so that state might gain up to some tenths of an eV by relaxing. With self-interaction taken out, the study in r²SCAN traps an electron 0.53 eV from the conduction-band bottom, at a charge of 0. Methods can differ by half an eV or more on such a carrier, even on one structure.", "At a charge of −1 the extra electrons spread widely from each of the search's usual starting structures that settled in PBEsol, whose conduction band lies too low. So four distorted starting structures were relaxed again at a k-point where that band lies 0.13 eV higher. None gave a settled structure with those electrons localised in the gap. A DX centre isn't ruled out.", "Another form of this crystal is 2 meV per atom lower, so this one may be unstable to a distortion that this supercell can't hold."]}, "run_times": {"this_property": ["Our DFT code, r²SCAN DFPT permittivity and Born charges with their ground state (12 atoms, 72 k-points, further k-points of its own for the field's response): 15 s on 16 vCPUs (Intel Xeon).", "Our DFT code, RPA@r²SCAN dielectric matrix at one q-point with its ground state (12 atoms, 6 k-points, 1,281 empty bands, 150 eV screening cutoff): 19 s on 16 vCPUs (AMD EPYC).", "Our DFT code, DD-RSH-CAM single point (12 atoms, 36 k-points): 31 s on 16 vCPUs (AMD EPYC).", "Our DFT code, DD-RSH-CAM's screened stand-in single point with band energies (12 atoms, 36 k-points, bands at 6 k-points): 70 s on 16 vCPUs (AMD EPYC).", "Our DFT code, r²SCAN single point (12 atoms, 72 k-points): 7 s on 4 vCPUs (AMD EPYC).", "Our DFT code, HSE06 single point with band energies (12 atoms, 36 k-points, bands at 6 k-points): 52 s on 16 vCPUs (AMD EPYC).", "Our DFT code, r²SCAN single point with band energies (12 atoms, 135 k-points, bands at 4 k-points): 7 s on 4 vCPUs (AMD EPYC).", "Our DFT code, r²SCAN DFPT Γ-point phonons, permittivity and Born charges with their ground state (12 atoms, 72 k-points, further k-points of its own for the field's response): 17 s on 16 vCPUs (AMD EPYC).", "pydefect, finite-size charge corrections, 15 runs: 2 to 4 s each on 4 vCPUs, summing to 37 s.", "Our DFT code, DD-RSH-CAM single point of a supercell, 3 runs (96 atoms, 1 k-point): from 5.4 min to 60 min (spin-polarised) on 4 vCPUs (Intel Xeon), summing to 79 min.", "Its runs, timed or not, include those on the perfect crystal, and the semilocal search for the defect's structures."]}}